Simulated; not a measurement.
{"formula": "Ba11InSb9", "space_group": "Iba2", "property": "spin–orbit splittings at the band edges", "method": {"name": "r²SCAN with spin–orbit coupling", "program": "dft", "known_error": "In our tests on 11 semiconductors with no atom heavier than tellurium, r²SCAN's split-off energies were typically 5% under the measured ones (in Carrier and Wei, arXiv:cond-mat/0403409), while its gaps are usually too narrow, and its spin splittings have had only one test against measurement (Sakano et al., arXiv:1205.3005)."}, "notes": ["The bands, and so the gap, were made self-consistent with spin–orbit coupling, with no atom moved.", "Coordinates of k are in the reciprocal axes of the conventional cell.", "The remaining notes are on the crystal's structure and ground state.", "Without spin–orbit coupling, a narrow gap in r²SCAN+rVV10 of a compound of Sb, Te, Hg or Tl can be too wide as well as too narrow."], "values": {"r²SCAN_gap_without_the_coupling_eV": 1.0, "r²SCAN_gap_with_the_coupling_eV": 0.92, "valence_top_at": "Γ", "conduction_bottom_at": "near k = (0.17, 0.5, 0)", "valence_spin_splitting_meV": 0, "valence_spin_splitting_coefficient_α_eV_Å": 0.14, "conduction_spin_splitting_meV": 14, "conduction_spin_splitting_coefficient_α_eV_Å": 0.09}, "structure": {"cell": {"a": 13.026, "b": 13.701, "c": 18.47}, "sites": [["Ba", "4a", 0, 0, 0], ["Ba", "8c", 0.0724, 0.2767, 0.0258], ["Ba", "8c", 0.0933, 0.2702, 0.3397], ["Ba", "8c", 0.156, 0.1706, 0.6821], ["Ba", "8c", 0.1842, 0.446, 0.5554], ["Ba", "8c", 0.1864, 0.4397, 0.8146], ["In", "4a", 0, 0, 0.2887], ["Sb", "4b", 0, 0.5, 0.4321], ["Sb", "8c", 0.0325, 0.4006, 0.1863], ["Sb", "8c", 0.1226, 0.1112, 0.1811], ["Sb", "8c", 0.1419, 0.1343, 0.8695], ["Sb", "8c", 0.1795, 0.1786, 0.4998]], "relaxed_in": "r²SCAN+rVV10", "starting_structure": "a guess, made by putting other elements into another crystal's structure, and relaxing or resizing it with learned potentials"}, "ground_state": {"method": "r²SCAN+rVV10", "program": "dft", "energy_above_hull_meV_per_atom": 0, "magnetic_order": "none"}, "notes_on_the_results": {"notes": ["Without the coupling, neither edge is a threefold level that lies clear of the other bands, so no split-off energy is given.", "Spins at the valence edge: the band's two branches lie within 1 meV of each other. Near Γ they part by 2αk, with a linear coefficient α of 0.14 eV Å along [1 0 0] and next to nothing across it. The spins keep mostly to one axis, along [0 1 0]. Their component along it makes up 97% of their squared length, with each direction of k weighted by its splitting squared. But the spin–orbit field that splits the branches keeps less to one axis than the spins do, since they follow it more fully along some axes than along others. The field's share, which is the largest α² over the sum of α² along α's three principal axes, is 94%, and counts as the overall share. Rashba's pattern makes up 34% of the spins' squared length, with the same weights.", "Spins at the conduction edge: the band's two branches lie 14 meV apart. The edge lies 0.161 Å⁻¹ from the zone-boundary point k = (0.5, 0.5, 0), where time reversal makes them meet, and 5.2 meV lower than the band there. Near that point they part by 2αk, with a linear coefficient α of 0.09 eV Å roughly along [1 0 0], 0.06 roughly along [0 1 0], and next to nothing at right angles to both. The spins circle round the point at right angles to k, in Rashba's pattern. Their component along any one axis makes up at most 68% of their squared length, with each direction of k weighted by its splitting squared. Rashba's pattern makes up 93% of the spins' squared length, with the same weights."]}, "run_times": {"this_property": ["r²SCAN single point (42 atoms, 8 k-points): 54 s on 4 vCPUs (Intel Xeon).", "r²SCAN single point (42 atoms, 3×3×3 k-mesh): 27 s on 16 vCPUs (AMD EPYC).", "r²SCAN single point with band energies, 5 runs (42 atoms, 8 k-points): from 38 s (bands at 7 k-points) to 90 s (bands at 21 k-points) on 16 vCPUs, summing to 5.0 min.", "r²SCAN+SOC single point with band energies (42 atoms, 8 k-points, with a search for the band edges over many further k-points): 13 min on 16 vCPUs (Intel Xeon).", "Together these used 5.1 vCPU-hours."]}}